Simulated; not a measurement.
{"step": "SiH2OCH(CH2N(CH3)2)(CH3)* → dmap* + SiH2*", "abbreviations": {"dmap": "1-dimethylamino-2-propoxide, C5H12NO"}, "face": "NiSi(111)", "about": "Part of a network of reactions for the thermal atomic layer deposition of NiSi on itself. The slab was cut from the crystal at rev-vdW-DF2's lattice (a = 5.156, b = 3.364, c = 5.600 Å), and is 8.2 Å thick, with its lowest 57% of atoms held and Ni and Si outermost. In rev-vdW-DF2 it had the lowest surface energy, by only 1 to 3%, of 39 endings of 9 low-index faces that aren't polar, each in its smallest cell, at chemical potentials midway between those of the film's equilibria with its two neighbouring solids. In rev-vdW-DF2's tests of this slab with Cl, CO and an adatom, a finer k-mesh than the energies' moved an energy of adsorption by up to 0.01 eV (0.8%), a wider cell (where the site was the same) by 0.009 eV (0.7%), and more held layers by 0.03 eV (2.3%), where the percentages are of those energies' mean size.", "method": "Plane-wave PAW DFT in our DFT code. rev-vdW-DF2 made the structures and vibrations, from starts that learned potentials proposed, and r²SCAN+rVV10, optB88-vdW and RPBE are single points on those structures. optB88-vdW is close kin to rev-vdW-DF2, so their agreement shows little, and RPBE has no dispersion, so it binds large fragments too weakly. A star marks what is adsorbed. Each fragment is alone in its cell on a clean face, where a film that grows is crowded and rough. Energies are electronic, with no zero-point energy unless they say so. The slab is Ni42Si48, with its lowest 51 atoms held, in a cell of 1.16 nm² by 25 Å, with a dipole correction. Its k-mesh is 2×2 shifted for structures and 3×3 shifted for energies, which are extrapolated from a Gaussian smearing of 0.2 eV. Each energy had a search for lower electronic states. rev-vdW-DF2's also tested for a magnet, and the other methods have spin only where it found one. Wavenumbers are with the slab held still, so by the reduced mass the stretch of a bond to one of its atoms is too low, by up to about half where that atom is much the lighter. Reactants and products are each at their lowest found, and apart, from runs that aren't among those timed here. Atoms count as bonded within 1.22 times the sum of their covalent radii plus 0.1 Å, and hollows of different stacking aren't told apart.", "search": "The learned potential PET-MAD began 18 scans and 40 guesses with the bonds half made, and refined the lowest, which it also tried at 24 other places. Another learned potential climbed from 32 copies of the lowest tops. DFT tried 1 of the lowest paths, and a lower one may exist. Moves between sites and conformers are taken to be faster than the step. One calculator jumped between all these structures, which is the likely cause of any warning on its trajectory's energy.", "known_errors": ["Against 15 barriers of small molecules on Ru, Rh, Ir and NiAl, derived from measurements (three are those of functionals that match molecular beams, one of them RPBE), the mean absolute error was 0.41 eV (46% of the mean size) in rev-vdW-DF2, 0.50 (55%) in r²SCAN+rVV10, 0.35 (39%) in optB88-vdW and 0.16 (18%) in RPBE. On average rev-vdW-DF2 put the 7 from the gas 0.56 eV (77%) too low, the 5 splittings on the surface 0.29 eV (31%) too low and the 3 recombinations 0.28 eV (22%) too high. In rev-vdW-DF2, 29 differences between them of over 0.2 eV (0.87 on average) were 58% off, and 86% had the right sign. So rev-vdW-DF2 missed our pass mark (0.2 eV and 25%, with differences under 50% off and 85% right in sign). RPBE met it. Trends between faces are barely tested. No measured case had a halogen, a precursor or a large ligand, or was on Mo or a silicide.", "A random 162 steps were searched again on PET-MAD alone, about three times as hard and from another seed. In rev-vdW-DF2 its top was over 0.1 eV lower (about 14% of a typical barrier) in 24, and that much higher in 11. Only 10 of the lower ones were converged saddles that lead to the products, and those were at most 0.5 eV lower.", "As a test of the program alone, VASP made r²SCAN+rVV10 single points on the same structures for 1099 steps of smaller fragments without spin. Its barriers differed from our DFT code's by a mean 0.004 eV (0.6% of their mean size), and by at most 0.03."], "outcome": "The top is a saddle that was converged on DFT's forces, with a negative curvature along its mode. DFT relaxations from its two sides gave the structures before and after it. Those could stop at 0.05 eV/Å, so either may be a shelf and no true minimum.", "top_above_the_reactants_eV": {"rev-vdW-DF2": 0.13, "r²SCAN+rVV10": 0.14, "optB88-vdW": 0.13, "RPBE": 0.07, "range": "0.07 eV, 60% of their mean size (0.01 eV without RPBE)"}, "reaction_energy_eV": {"rev-vdW-DF2": -0.47, "r²SCAN+rVV10": -0.52, "optB88-vdW": -0.52, "RPBE": -0.74, "range": "0.27 eV, 48% of their mean size (0.05 eV without RPBE)", "signs": "agree"}, "rates": {"about": "By transition-state theory, at kT/h over the highest in free energy of the top and the two sides, with no tunnelling, diffusion or count of equivalent paths. Where two fragments meet, a constant is per site, and is to be multiplied by both coverages. The adsorbate's atoms vibrate harmonically on a rigid slab, with imaginary modes and those under 50 cm⁻¹ raised to that, which understates the entropy of what is loosely bound.", "°C": [200, 300, 400], "forward": {"rev-vdW-DF2_zero_point_change_to_the_top_eV": -0.03, "rev-vdW-DF2_prefactor_over_the_top_at_300_°C_per_s": "4.1e+12", "log10_rate_constant_per_s": {"rev-vdW-DF2": [11.5, 11.8, 11.9], "r²SCAN+rVV10": [11.5, 11.7, 11.9], "optB88-vdW": [11.5, 11.7, 11.9], "RPBE": [12.2, 12.3, 12.4], "range": [0.7, 0.6, 0.5], "range_without_RPBE": [0.0, 0.1, 0.0]}}, "backward": {"rev-vdW-DF2_zero_point_change_to_the_top_eV": 0.01, "rev-vdW-DF2_prefactor_over_the_top_at_300_°C_per_s": "2.0e+12", "log10_rate_constant_per_s": {"rev-vdW-DF2": [5.8, 6.9, 7.7], "r²SCAN+rVV10": [5.2, 6.5, 7.3], "optB88-vdW": [5.3, 6.5, 7.4], "RPBE": [3.7, 5.2, 6.2], "range": [2.1, 1.7, 1.5], "range_without_RPBE": [0.6, 0.4, 0.4]}}}, "in_rev-vdW-DF2": {"apart": {"SiH2OCH(CH2N(CH3)2)(CH3)*": "N to 1 Si; O to 1 Si; Si to 1 Ni and 1 Si", "dmap*": "O to 1 Si; N to 1 Si", "SiH2*": "Si to 2 Si"}, "along_the_path": {"before": {"eV_against_the_top_on_the_structures_mesh": -0.14, "parting_O19–Si20_Å": 1.8, "bonded": "N to 1 Si; O to 1 Si; Si to 1 Ni and 1 Si"}, "top": {"eV_against_the_top_on_the_structures_mesh": 0.0, "parting_O19–Si20_Å": 2.24, "bonded": "N to 1 Si; O to 1 Si; Si to 1 Ni and 1 Si"}, "after": {"eV_against_the_top_on_the_structures_mesh": -0.23, "parting_O19–Si20_Å": 3.36, "bonded": "N to 1 Si; O to 1 Si; Si to 1 Ni and 1 Si"}}, "at_the_top": {"bonds_to_the_slab_Å": {"N10–Si(s)": [2.11], "O19–Si(s)": [1.79], "Si20–Ni(s)": [2.21], "Si20–Si(s)": [2.48]}, "own_bonds_Å": {"C1–C5": 1.52, "C5–C7": 1.53, "C7–N10": 1.5, "N10–C11": 1.49, "N10–C15": 1.5, "C5–O19": 1.44, "O19–Si20": 2.24, "Si20–H21": 1.5, "Si20–H22": 1.5}, "bader_charge_e": -0.44, "bader_charges_e": {"C1": 0.02, "C5": 0.49, "C7": 0.26, "N10": -1.09, "C11": 0.27, "C15": 0.26, "O19": -1.33, "Si20": 1.7}, "work_function_eV": {"clean": 4.92, "with_it": 3.46}, "d_band_centre_of_the_bonded_atoms_when_clean_eV": -2.02, "largest_move_of_a_slab_atom_Å": 0.34, "wavenumbers_cm-1": "124i 80 82 94 123 160 170 194 221 236 252 296 312 316 332 348 387 438 461 481 499 537 602 721 792 833 891 903 910 964 995 1039 1074 1079 1120 1158 1164 1212 1276 1300 1348 1353 1365 1383 1405 1418 1425 1432 1434 1441 1442 1458 2078 2100 2895 2911 2926 2930 2940 2943 3007 3009 3011 3027 3034 3064", "structure_Å": "C1 0.00 0.00 3.30; H2 0.38 -0.33 4.27; H3 -1.08 0.20 3.39; H4 0.14 -0.82 2.57; C5 0.72 1.26 2.83; H6 0.56 2.06 3.59; C7 2.22 1.00 2.71; H8 2.59 0.79 3.73; H9 2.41 0.09 2.10; N10 3.07 2.09 2.13; C11 2.67 3.43 2.62; H12 3.42 4.16 2.28; H13 2.63 3.43 3.72; H14 1.69 3.71 2.21; C15 4.47 1.83 2.60; H16 4.78 0.83 2.30; H17 4.49 1.92 3.70; H18 5.14 2.57 2.15; O19 0.13 1.80 1.64; Si20 -1.30 3.52 1.69; H21 -0.21 4.35 2.31; H22 -2.08 2.94 2.83; Si(s) 3.16 2.05 0.03; Si(s) -0.14 1.07 0.02; Ni(s) -1.58 2.89 -0.41; Si(s) -2.23 5.19 0.11"}}, "run_times": ["a search for a fragment's poses with the learned potential PET-MAD (112 atoms): 1,180 s on 16 vCPUs (AMD EPYC).", "a search for a step's saddles with the learned potential PET-MAD (112 atoms): 1,015 s on 16 vCPUs (AMD EPYC).", "rev-vdW-DF2 search for a saddle and its ends in our DFT code, with the learned potential PET-MAD choosing the steps (112 atoms): 424 s on 16 vCPUs (Intel Xeon).", "rev-vdW-DF2 relaxation of a slab in our DFT code (90 atoms): 40 s on 16 vCPUs (AMD EPYC).", "rev-vdW-DF2 single point on a slab in our DFT code, with a search for lower electronic states, 3 runs (90 to 112 atoms): 27 to 263 s each on 16 vCPUs (AMD EPYC).", "r²SCAN+rVV10 single point on a slab in our DFT code, with a search for lower electronic states, 2 runs (90 to 112 atoms): 126 to 338 s each on 16 vCPUs (AMD EPYC, Intel Xeon).", "optB88-vdW single point on a slab in our DFT code, with a search for lower electronic states, 2 runs (90 to 112 atoms): 44 to 191 s each on 16 vCPUs (AMD EPYC, Intel Xeon).", "RPBE single point on a slab in our DFT code, with a search for lower electronic states, 2 runs (90 to 112 atoms): 29 to 109 s each on 16 vCPUs (AMD EPYC, Intel Xeon).", "searches for saddles and their ends with a learned potential, and not DFT (112 atoms): 9 s on one shared H100.", "rev-vdW-DF2 force constants of an adsorbate by finite differences in our DFT code, 4 runs (112 atoms): 563 to 2,060 s each on 16 vCPUs (AMD EPYC, Intel Xeon)."]}